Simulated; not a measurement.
{"formula": "AgPd2AuF8", "space_group": "P-1", "property": "Bader charges", "method": {"name": "r²SCAN+rVV10, with Bader's analysis of the density", "program": "our DFT code", "known_error": "In our tests on over 100 crystals, our DFT code's and VASP's mean charges of an element differed by 0.01 e in the median, and by about 0.3 e at most, in perchlorates, where our DFT code's match a calculation with all the electrons."}, "notes": ["A Bader charge is not an oxidation state: in a salt it's usually smaller, and in an alloy it also counts how the atoms share the space.", "Our own script averages the atoms' charges, and gives any maximum of the density on a bond between two like atoms of a non-metal or metalloid to those atoms.", "The values leave out spin–orbit coupling.", "The remaining notes are on the crystal's structure and ground state.", "Without a U, the gap in r²SCAN+rVV10 of a compound with moments on an open d shell can be several times too narrow.", "With spin–orbit coupling a gap in r²SCAN+rVV10 is usually too narrow, so it needn't be nearer the real one than the gap without.", "r²SCAN+rVV10 can choose the wrong magnetic order, or give one to a crystal that really has none."], "values": {"mean_charges_e": {"Ag": 1.18, "Pd": 1.26, "Au": 1.23, "F": -0.62}, "mean_basin_volumes_Å3": {"Ag": 15.9, "Pd": 15.9, "Au": 18.3, "F": 12.5}}, "structure": {"cell": {"a": 4.093, "b": 4.944, "c": 8.215, "alpha": 87.7, "beta": 86.74, "gamma": 87.42}, "sites": [["Ag", "1a", 0, 0, 0], ["Pd", "2i", 0.4899, 0.5046, 0.2475], ["Au", "1b", 0, 0, 0.5], ["F", "2i", 0.1062, 0.7548, 0.2968], ["F", "2i", 0.1252, 0.7338, 0.8032], ["F", "2i", 0.3895, 0.2615, 0.4411], ["F", "2i", 0.4124, 0.2512, 0.9407]], "relaxed_in": "r²SCAN+rVV10", "starting_structure": "a calculated one from the Alexandria database"}, "ground_state": {"method": "r²SCAN+rVV10", "program": "our DFT code", "energy_above_hull_meV_per_atom": 106, "magnetic_order": "antiferromagnetic"}, "run_times": {"this_property": ["Our DFT code, r²SCAN+rVV10 single point with Bader charges (24 atoms, 288 k-points, spin-polarised): 3.1 min on 16 vCPUs (AMD EPYC)."]}}